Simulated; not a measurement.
{"formula": "Ti3O", "space_group": "P-31c", "property": "relaxed structure and formation energy", "method": {"name": "r²SCAN", "program": "dft", "known_error": "On compounds other than oxides and halides in our tests, it missed measured formation enthalpies by 0.06 eV per atom and volumes by 1.6% on average. Its competing phases and elements may have used one too. Put on one zero, their energies agreed within 0.13 meV per atom in nine of ten, but about one magnetic run in fifty ended in another state."}, "notes": ["A learned potential took the relaxation's first steps, and DFT finished it. No distortion of lower symmetry was looked for, except any that an order of spins or orbitals brings, so the crystal may be unstable against one.", "The hull is built from a list of measured and predicted phases of these elements, in the same method. Most of those were relaxed by a learned potential and then loosely by DFT, which in a few left the potential's cell as it was.", "In our tests the cohesive energies of 22 transition metals missed by 0.4 eV per atom on average, and a compound carries its elements' errors in proportion.", "The states at the Fermi level are averaged over about 0.1 eV.", "A label such as O1 counts that element's sites, in the structure's order.", "The formation energy is relative to ω-Ti (lower in r²SCAN than its usual form) and O₂ molecules.", "A real form can lie above another if it is made at high pressure or temperature. DFT can also misrank two forms, as r²SCAN puts rutile above anatase, and hcp Co above bcc."], "structure": {"cell": {"a": 5.133, "c": 9.467}, "sites": [["Ti", "12i", -0.0066, 0.3273, 0.6174], ["O", "2a", 0, 0, 0.25], ["O", "2c", "1/3", "2/3", 0.25]], "relaxed_in": "r²SCAN", "before_relaxation": {"source": "a measured one from the Crystallography Open Database", "space_group": "P-31c", "cell": {"a": 5.15, "c": 9.56}, "sites": [["Ti", "12i", 0.0001, 0.3332, 0.618], ["O", "2a", 0, 0, 0.25], ["O", "2c", "1/3", "2/3", 0.25]]}}, "values": {"formation_energy_eV_per_atom": -1.525, "energy_above_hull_meV_per_atom": 6, "cohesive_energy_eV_per_atom": 5.75, "band_gap_eV": 0.0, "states_at_fermi_level_per_eV_per_atom": 0.53, "unenhanced_sommerfeld_coefficient_mJ_per_K2_per_mol_of_atoms": 1.24, "density_g_per_cm3": 4.91, "volume_Å3_per_atom": 13.5, "magnetic_order": "none", "dimensions_of_bonding": 3, "is_polar": false, "nearest_neighbours_Å": {"Ti–O": 2.11}, "neighbours": {"Ti": "2 O at 2.11 Å (89° apart) and 12 Ti at 2.80 to 3.06 Å", "O1": "6 Ti at 2.11 Å [OTi₆ octahedron]", "O2": "6 Ti at 2.11 Å [OTi₆ octahedron]"}, "lowest_mixture_of_other_formulas": [{"formula": "Ti4O", "space_group": "R-3", "share_of_atoms": 0.625, "formation_energy_eV_per_atom": -1.223, "structure_is_by_analogy": true}, {"formula": "Ti2O", "space_group": "Pnnm", "share_of_atoms": 0.375, "formation_energy_eV_per_atom": -1.986, "structure_is_by_analogy": true}], "energy_above_that_mixture_meV_per_atom": -16}, "measured": ["Measured at an unlisted temperature: a = 5.150 Å and c = 9.560 Å (Doklady Akademii Nauk SSSR 191, 96, 1970; COD 1529954). The relaxed volume is 1.6% smaller. In the measured cell, the relaxed fractional coordinates put every atom within 0.04 Å of its measured place.", "Measured: volume 13.72 Å³/atom (diffraction)."], "notes_on_the_results": {"notes": ["The crystal lies 6 meV per atom above another structure of this formula, one from our own calculations in space group Cmmm. That structure has a formation energy of −1.531 eV per atom and 13.3 Å³ per atom, and is listed with 4 atoms in its primitive cell. On its own mesh of k-points, that structure's gap is zero in r²SCAN.", "The relaxed crystal is itself among the listed phases, one from the Materials Project, and the Materials Project or the COD lists a sample in its space group.", "No lower state came from starting with parallel spins."]}, "run_times": {"relaxation_and_ground_state": ["r²SCAN single point, 5 runs (16 atoms): from 9 s (48 k-points, spin-polarised) to 37 s (600 k-points) on 4 vCPUs, summing to 91 s.", "r²SCAN relaxation (16 atoms, 256 k-points, 5 steps): 12 s on 16 vCPUs (Intel Xeon).", "r²SCAN single point with band energies (16 atoms, 320 k-points, bands at 144 k-points): 8 s on 16 vCPUs (AMD EPYC).", "Together these used 11 vCPU-minutes."]}}